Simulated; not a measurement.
{"formula": "Pt2In2O7", "space_group": "Fd-3m", "property": "phonon spectrum", "method": {"name": "harmonic phonons by finite displacements in r²SCAN", "program": "The DFT code for the forces and phonopy 4.13 for the interpolation, with our own scripts for the force constants and sums", "known_error": "In our tests of r²SCAN on insulators without moments, the highest optical frequency at Γ, without any longitudinal shift, was typically 1.3% from the measured one (91 crystals) and the entropy at 298 K 1.2% (62), with nine in ten within about 6 and 4%, but one soft polar mode was 30% too low."}, "notes": ["The force constants are from frozen waves at 3 distinct wavevectors, on a superlattice that is at least 14 Å across.", "The LO–TO splitting is from Born charges and ε∞ found by perturbation theory with r²SCAN.", "The sums over the modes are given whether or not the crystal survives to each temperature, and leave out anharmonicity and thermal expansion.", "An instability between the calculated wavevectors could be missed, as could a weak one to a uniform strain.", "The Debye temperature is that of a Debye spectrum with the same mean frequency, and can lie far from the usual one, which rests on the sound waves.", "The dispersion's lines are in the reciprocal axes of the conventional cell, and run from Γ up to the wave that doubles the primitive cell. A point with * is interpolated, which is least sure for the lowest branches, and can make a real mode imaginary. At ζ = 0 the longitudinal modes have their shift for that direction.", "The values leave out spin–orbit coupling.", "The remaining notes are on the crystal's structure and ground state.", "In our tests on compounds of Rh, Ir, Pd, Pt or Au with oxygen or a halogen, the gap in r²SCAN was typically 30 to 50% narrower than HSE06's, which may itself be too wide.", "With spin–orbit coupling a gap in r²SCAN is usually too narrow, so it needn't be nearer the real one than the gap without."], "structure": {"origin_choice": 2, "cell": {"a": 9.993}, "sites": [["Pt", "16c", 0, 0, 0], ["In", "16d", 0.5, 0.5, 0.5], ["O", "8b", 0.375, 0.375, 0.375], ["O", "48f", 0.3426, 0.125, 0.125]], "relaxed_in": "r²SCAN", "starting_structure": "a calculated one from the Materials Project"}, "values": {"has_imaginary_modes": false, "highest_frequency_cm-1": 759, "optical_frequencies_at_gamma_cm-1": [101, 101, 101, 118, 118, 127, 127, 127, 156, 156, 156, 191, 191, 191, 217, 217, 217, 218, 218, 241, 252, 252, 252, 278, 352, 352, 352, 362, 362, 362, 414, 414, 414, 436, 436, 436, 450, 450, 450, 465, 465, 508, 529, 529, 529, 529, 587, 587, 587, 591, 591, 678, 678, 678, 703, 703, 703, 710, 710, 710, 748, 748, 748], "frequencies_at_zone_boundary_cm-1": {"L": [87, 87, 92, 92, 102, 128, 128, 131, 131, 143, 151, 151, 158, 162, 162, 162, 180, 188, 188, 193, 213, 213, 239, 242, 246, 246, 331, 336, 357, 357, 366, 370, 370, 403, 422, 422, 427, 427, 431, 431, 431, 456, 501, 501, 506, 519, 519, 528, 539, 539, 539, 586, 595, 595, 675, 675, 704, 710, 715, 718, 718, 719, 719, 751, 751, 752], "X": [88, 88, 94, 94, 112, 112, 115, 115, 147, 147, 150, 150, 168, 168, 170, 170, 175, 175, 188, 188, 215, 215, 229, 229, 251, 251, 339, 339, 355, 355, 372, 372, 379, 379, 425, 425, 427, 427, 432, 432, 442, 442, 504, 504, 506, 506, 519, 519, 529, 529, 557, 557, 597, 597, 676, 676, 715, 715, 716, 716, 720, 720, 733, 733, 756, 756]}, "dispersion_cm-1": {"(ζ, 0, 0)": {"ζ = 0": [0, 0, 0, 101, 101, 101, 118, 118, 127, 127, 143, 156, 156, 166, 191, 191, 191, 217, 217, 218, 218, 218, 241, 252, 252, 252, 278, 352, 352, 352, 362, 362, 365, 414, 414, 414, 436, 436, 436, 450, 450, 465, 465, 477, 508, 529, 529, 529, 529, 587, 587, 591, 591, 593, 678, 678, 703, 703, 703, 710, 710, 710, 723, 748, 748, 748], "ζ = 1/2*": [51, 51, 102, 106, 106, 108, 117, 130, 135, 135, 142, 142, 153, 161, 161, 179, 188, 202, 202, 205, 207, 217, 234, 258, 258, 262, 288, 344, 353, 358, 358, 370, 370, 409, 415, 415, 432, 433, 433, 447, 447, 447, 482, 487, 505, 519, 524, 529, 529, 567, 573, 573, 592, 597, 675, 675, 709, 711, 711, 714, 715, 715, 724, 744, 752, 752], "ζ = 1": [88, 88, 94, 94, 112, 112, 115, 115, 147, 147, 150, 150, 168, 168, 170, 170, 175, 175, 188, 188, 215, 215, 229, 229, 251, 251, 339, 339, 355, 355, 372, 372, 379, 379, 425, 425, 427, 427, 432, 432, 442, 442, 504, 504, 506, 506, 519, 519, 529, 529, 557, 557, 597, 597, 676, 676, 715, 715, 716, 716, 720, 720, 733, 733, 756, 756]}, "(ζ, ζ, 0)": {"ζ = 0": [0, 0, 0, 101, 101, 101, 118, 118, 127, 127, 143, 156, 156, 166, 191, 191, 191, 217, 217, 218, 218, 218, 241, 252, 252, 252, 278, 352, 352, 352, 362, 362, 365, 414, 414, 414, 436, 436, 436, 450, 450, 465, 465, 477, 508, 529, 529, 529, 529, 587, 587, 591, 591, 593, 678, 678, 703, 703, 703, 710, 710, 710, 723, 748, 748, 748], "ζ = 1/2*": [70, 78, 102, 104, 113, 116, 124, 124, 133, 140, 143, 150, 154, 159, 161, 180, 183, 186, 198, 201, 207, 208, 229, 244, 250, 266, 317, 335, 346, 365, 367, 371, 374, 399, 421, 424, 425, 428, 432, 432, 444, 446, 496, 503, 505, 506, 523, 527, 530, 546, 557, 585, 586, 594, 676, 677, 707, 712, 716, 717, 717, 717, 721, 742, 751, 757], "ζ = 1": [88, 88, 94, 94, 112, 112, 115, 115, 147, 147, 150, 150, 168, 168, 170, 170, 175, 175, 188, 188, 215, 215, 229, 229, 251, 251, 339, 339, 355, 355, 372, 372, 379, 379, 425, 425, 427, 427, 432, 432, 442, 442, 504, 504, 506, 506, 519, 519, 529, 529, 557, 557, 597, 597, 676, 676, 715, 715, 716, 716, 720, 720, 733, 733, 756, 756]}, "(ζ, ζ, ζ)": {"ζ = 0": [0, 0, 0, 101, 101, 101, 118, 118, 127, 127, 143, 156, 156, 166, 191, 191, 191, 217, 217, 218, 218, 218, 241, 252, 252, 252, 278, 352, 352, 352, 362, 362, 365, 414, 414, 414, 436, 436, 436, 450, 450, 465, 465, 477, 508, 529, 529, 529, 529, 587, 587, 591, 591, 593, 678, 678, 703, 703, 703, 710, 710, 710, 723, 748, 748, 748], "ζ = 1/4*": [49, 49, 86, 101, 105, 105, 123, 123, 129, 129, 155, 155, 159, 169, 172, 172, 172, 204, 204, 208, 215, 215, 236, 251, 251, 266, 294, 341, 355, 355, 366, 366, 366, 417, 417, 422, 424, 429, 429, 439, 439, 464, 487, 487, 515, 519, 519, 520, 536, 568, 568, 589, 592, 592, 676, 676, 704, 710, 711, 711, 715, 715, 719, 750, 750, 750], "ζ = 1/2": [87, 87, 92, 92, 102, 128, 128, 131, 131, 143, 151, 151, 158, 162, 162, 162, 180, 188, 188, 193, 213, 213, 239, 242, 246, 246, 331, 336, 357, 357, 366, 370, 370, 403, 422, 422, 427, 427, 431, 431, 431, 456, 501, 501, 506, 519, 519, 528, 539, 539, 539, 586, 595, 595, 675, 675, 704, 710, 715, 718, 718, 719, 719, 751, 751, 752]}}, "density_of_states": {"bin_width_cm-1": 40, "percent_of_modes": [0, 2, 9, 10, 9, 6, 4, 0, 4, 7, 10, 2, 7, 6, 5, 0, 3, 9, 6]}, "mean_frequency_cm-1": 388, "mean_frequency_by_element_cm-1": {"Pt": 213, "In": 154, "O": 505}, "debye_temperature_of_the_mean_frequency_K": 744, "widest_gap_cm-1": 76, "branch_groups": [{"branches": 54, "range_cm-1": [0, 599], "kinetic_energy_percent": {"O": 56, "In": 22, "Pt": 22}}, {"branches": 2, "range_cm-1": [675, 678], "kinetic_energy_percent": {"O": 94}}, {"branches": 10, "range_cm-1": [703, 759], "kinetic_energy_percent": {"O": 98}}], "zero_point_energy_meV_per_atom": 72.2, "vibrational_free_energy_meV_per_atom": {"50 K": 72, "100 K": 71, "200 K": 62, "298 K": 47, "600 K": -34, "1000 K": -196}, "vibrational_entropy_J_per_K_mol_atoms": {"50 K": 1.0, "100 K": 4.3, "200 K": 11.6, "298 K": 18.1, "600 K": 32.7, "1000 K": 44.7}, "isochoric_heat_capacity_J_per_K_mol_atoms": {"50 K": 2.6, "100 K": 7.2, "200 K": 14.1, "298 K": 18.3, "600 K": 22.8, "1000 K": 24.1}, "isochoric_specific_heat_at_298_K_J_per_g_K": 0.275, "mean_on_site_force_constant_N_per_m": {"Pt": 730, "In": 193, "O": 266}, "rms_displacement_along_one_axis_at_298_K_Å": {"Pt": 0.044, "In": 0.065, "O": 0.067}, "rms_displacement_along_one_axis_at_0_K_Å": {"Pt": 0.023, "In": 0.033, "O": 0.05}}, "ground_state": {"method": "r²SCAN", "program": "dft", "energy_above_hull_meV_per_atom": 0, "magnetic_order": "none"}, "notes_on_the_results": {"notes": ["The optical frequencies at Γ are without the shift of the longitudinal modes, which takes none above the highest.", "The zone's boundary is listed only where a wave doubles the cell. The softest mode there has 72% of its kinetic energy on In and 19% on Pt, and moves the atoms mostly across the wavevector. In moves furthest."]}, "run_times": {"this_property": ["r²SCAN single point (22 atoms, 4×4×4 k-mesh): 12 s on 4 vCPUs (AMD EPYC).", "r²SCAN single point, 19 runs: from 11 s (22 atoms, 4×4×4 k-mesh) to 24 s (44 atoms, 32 k-points) on 16 vCPUs (AMD EPYC), summing to 5.6 min.", "r²SCAN DFPT permittivity and Born charges with their ground state (22 atoms, 4×4×4 k-mesh, further k-points of its own for the field's response): 15 s on 16 vCPUs (AMD EPYC).", "phonopy, phonon spectrum and thermal properties from given force constants (22 atoms): 4 s on 4 vCPUs (AMD EPYC).", "phonopy, phonon density of states from given force constants (22 atoms): 3 s on 4 vCPUs (AMD EPYC).", "phonopy, phonon dispersion from given force constants (22 atoms): 2 s on 4 vCPUs (AMD EPYC).", "Together these used 96 vCPU-minutes."]}}